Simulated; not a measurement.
{"formula": "Ca2CeHfP4", "space_group": "P2/m", "property": "band gap", "method": {"name": "HSE06, without phonons or spin–orbit coupling, but for the values that name the coupling", "program": "dft", "known_error": "In our three tests on gaps that end in an empty f level, HSE06 without spin–orbit coupling lay 0 to 1.1 eV above the measured optical gap."}, "notes": ["The change that spin–orbit coupling makes to the gap is from HSE06 made self-consistent with it.", "The remaining notes are on the crystal's structure and ground state.", "r²SCAN leaves the 4f electron of trivalent Ce at the Fermi level, which can make an insulator a metal. A partly filled 4f shell has several states in r²SCAN, and a calculation can end in one that is up to 0.1 eV per atom above the lowest."], "caution": "The crystal's structure or ground state is in some doubt; see the notes after the results.", "structure": {"cell": {"a": 6.907, "b": 3.987, "c": 7.004, "beta": 108.99}, "sites": [["Ca", "1a", 0, 0, 0], ["Ca", "1e", 0.5, 0.5, 0], ["Ce", "1f", 0, 0.5, 0.5], ["Hf", "1g", 0.5, 0, 0.5], ["P", "2m", 0.2574, 0, 0.7286], ["P", "2n", 0.2708, 0.5, 0.2767]], "relaxed_in": "r²SCAN", "starting_structure": "a calculated one from the Alexandria database"}, "values": {"band_gap_eV": 0.44, "gap_type": "direct", "valence_top_at": "Γ", "conduction_bottom_at": "Γ", "least_direct_gap_eV": 0.44, "band_gap_with_spin_orbit_eV": 0.43, "least_direct_gap_with_spin_orbit_eV": 0.43}, "ground_state": {"method": "r²SCAN", "program": "dft", "energy_above_hull_meV_per_atom": 20, "band_gap_eV": 0.34, "band_gap_with_spin_orbit_eV": 0.33, "magnetic_order": "none"}, "notes_on_the_results": {"notes": ["The remaining notes are on the crystal's structure and ground state.", "Its Ce comes out tetravalent, with no moment, which is doubtful in a compound without N, O, F or Cl: in our tests Ce was trivalent in all 30 such compounds that had a gap and a measured structure, though most of their formulas ask for that. So the real crystal, if it exists, may have moments on Ce, and then a narrower gap or none, whatever the method's usual error."]}, "run_times": {"this_property": ["HSE06 single point with band energies (8 atoms, 80 k-points, bands at 6 k-points): 2.0 min on 16 vCPUs (Intel Xeon).", "HSE06 single point (8 atoms, 30 k-points): 17 s on 16 vCPUs (Intel Xeon).", "HSE06+SOC single point (8 atoms, 30 k-points): 1.9 min on 16 vCPUs (Intel Xeon).", "Together these used 67 vCPU-minutes."]}}